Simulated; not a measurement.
{"formula": "ScPd6Sn2", "space_group": "C2/m", "property": "Bader charges", "method": {"name": "r²SCAN, with Bader's analysis of the density", "program": "our DFT code", "known_error": "In our tests on over 100 crystals, our DFT code's and VASP's mean charges of an element differed by 0.01 e in the median, and by about 0.3 e at most, in perchlorates, where our DFT code's match a calculation with all the electrons."}, "notes": ["Sites are numbered by element in the order of the structure's list, and are given only where an element's atoms differ by 0.05 e or more.", "A Bader charge is not an oxidation state: in a salt it's usually smaller, and in an alloy it also counts how the atoms share the space.", "Our own script averages the atoms' charges, and gives any maximum of the density on a bond between two like atoms of a non-metal or metalloid to those atoms.", "Electrons between the atoms, as in an electride, count as an atom's unless the density has a maximum there.", "The values leave out spin–orbit coupling."], "values": {"mean_charges_e": {"Sc": 1.61, "Pd": -0.46, "Sn": 0.56}, "charges_of_unlike_sites_e": {"Pd1": -0.43, "Pd2": -0.28, "Pd3": -0.66}, "mean_basin_volumes_Å3": {"Sc": 10.1, "Pd": 17.5, "Sn": 17.1}}, "structure": {"cell": {"a": 8.787, "b": 4.215, "c": 8.297, "beta": 104.2}, "sites": [["Sc", "2a", 0, 0, 0], ["Pd", "4i", 0.0109, 0, 0.3239], ["Pd", "4i", 0.3405, 0, 0.4398], ["Pd", "4i", 0.3453, 0, 0.0978], ["Sn", "4i", 0.3076, 0, 0.7516]], "relaxed_in": "r²SCAN", "starting_structure": "a calculated one from the Alexandria database"}, "ground_state": {"method": "r²SCAN", "program": "our DFT code", "energy_above_hull_meV_per_atom": 29, "magnetic_order": "none"}, "run_times": {"this_property": ["Our DFT code, r²SCAN single point with Bader charges (9 atoms, 576 k-points): 14 s on 16 vCPUs (AMD EPYC)."]}}